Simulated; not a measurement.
{"formula": "La3CdAlS7", "space_group": "P6_3", "property": "lattice thermal conductivity", "of": {"temperature_K": 600}, "method": {"name": "the phonons' Boltzmann equation with three-phonon, four-phonon and isotope scattering, and wave-like tunnelling between branches, on forces from r²SCAN", "program": "The DFT code, phono3py 4.13 and FourPhonon 1.3, with our own scripts for the force constants", "known_error": "In our test of r²SCAN near 300 K on 7 crystals with such strongly damped phonons, it was typically a factor of 1.4 from the measured value, and mostly too low."}, "notes": ["The crystal is taken as perfectly ordered, and any mixing of its elements on one kind of site, as in a solid solution, would usually lower the conductivity, and greatly if their masses differ widely.", "The conductivity is a mean over directions, for the perfect lattice as it is at 0 K, whether or not that survives to this temperature.", "The force constants were fitted to the forces in 58 randomly displaced supercells, with Born charges found by perturbation theory with r²SCAN.", "The strongest bonds set the cubic forces' share, which says little of a loosely held atom.", "The carriers' medians are weighted by the heat that each mode carries, and that of the free path needn't be the product of the other two. These medians follow whichever modes still carry the heat, so more scattering can raise them.", "Branches are counted from the lowest at each wavevector.", "The phonons' mesh has 225 wavevectors, and a listed mode's share of the heat is that of all its equivalent wavevectors together. The modes nearest Γ also stand for the longer waves that the mesh misses, so their shares, and those of the lowest frequencies, depend on the mesh.", "Tunnelling between branches is in the conductivity, and is left out of the shares of the heat and of the medians.", "An element's sites are numbered in the order in which the structure lists them.", "Wavevectors q are in the reciprocal axes of the conventional cell.", "The remaining notes are on the crystal's structure and ground state.", "The gap in r²SCAN is typically 20 to 30% too narrow, by our tests."], "caution": "Some of these results are doubtful; see the notes after them.", "structure": {"cell": {"a": 10.26, "c": 6.2}, "sites": [["La", "6c", 0.1405, 0.3775, 0], ["Cd", "2a", 0, 0, 0.2839], ["Al", "2b", "1/3", "2/3", 0.4206], ["S", "2b", "1/3", "2/3", 0.7811], ["S", "6c", 0.095, 0.2481, 0.5484], ["S", "6c", 0.1037, 0.5825, 0.273]], "relaxed_in": "r²SCAN", "starting_structure": "a calculated one from the Materials Project"}, "values": {"conductivity_W_per_m_K": 0.95, "conductivity_by_axis_W_per_m_K": {"a": 0.86, "b": 0.86, "c": 1.1}, "isotopically_pure_conductivity_W_per_m_K": 0.95, "conductivity_in_100_nm_grains_W_per_m_K": 0.8, "conductivity_by_axis_within_one_100_nm_grain_W_per_m_K": {"a": 0.72, "b": 0.72, "c": 0.96}, "frequency_below_which_heat_is_carried_in_100_nm_grains_cm-1": {"50%": 36, "90%": 102}, "percent_of_heat_by_the_lowest_three_branches_in_100_nm_grains": 77, "lattice_thermal_diffusivity_mm2_per_s": 0.55, "isochoric_heat_capacity_MJ_per_m3_K": 1.72, "heat_carriers": {"median_free_path_nm": 23, "median_speed_km_per_s": 2.4, "median_lifetime_ps": 6.8, "percent_of_heat_capacity_that_carries_half_the_heat": 0.38}, "frequency_below_which_heat_is_carried_cm-1": {"50%": 34, "90%": 83}, "percent_of_heat_by_frequency_cm-1": {"0 to 20": 17, "20 to 40": 48, "40 to 60": 19, "60 to 80": 6, "80 to 100": 2, "100 to 120": 1, "120 to 140": 2, "over 140": 5}, "percent_of_heat_by_branch": {"1": 29, "2": 24, "3": 29, "4": 2, "5": 2, "6": 1, "7 to 72": 13}, "modes_that_carry_the_most_heat": [{"branch": 3, "at": "q = (1/5, 0, 0)", "equivalent_wavevectors": 6, "frequency_cm-1": 34, "speed_km_per_s": 4.2, "lifetime_ps": 10, "percent_of_heat": 10.3}, {"branch": 3, "at": "q = (1/5, 0, 1/9)", "equivalent_wavevectors": 12, "frequency_cm-1": 44, "speed_km_per_s": 4.0, "lifetime_ps": 6.3, "percent_of_heat": 9.4}, {"branch": 3, "at": "q = (0, 0, 1/9)", "equivalent_wavevectors": 2, "frequency_cm-1": 24, "speed_km_per_s": 4.0, "lifetime_ps": 27, "percent_of_heat": 6.6}, {"branch": 1, "at": "q = (1/5, 0, 0)", "equivalent_wavevectors": 6, "frequency_cm-1": 20, "speed_km_per_s": 2.5, "lifetime_ps": 18, "percent_of_heat": 6.6}, {"branch": 2, "at": "q = (1/5, 0, 1/9)", "equivalent_wavevectors": 12, "frequency_cm-1": 25, "speed_km_per_s": 2.5, "lifetime_ps": 11, "percent_of_heat": 6.4}, {"branch": 1, "at": "q = (1/5, 0, 1/9)", "equivalent_wavevectors": 12, "frequency_cm-1": 20, "speed_km_per_s": 2.1, "lifetime_ps": 15, "percent_of_heat": 6.2}, {"branch": 2, "at": "q = (1/5, 0, 0)", "equivalent_wavevectors": 6, "frequency_cm-1": 21, "speed_km_per_s": 2.7, "lifetime_ps": 13, "percent_of_heat": 5.2}, {"branch": 1, "at": "q = (1/5, 0, 2/9)", "equivalent_wavevectors": 12, "frequency_cm-1": 31, "speed_km_per_s": 2.4, "lifetime_ps": 7.2, "percent_of_heat": 2.9}], "heat_capacity_weighted_anharmonic_linewidth_percent_of_frequency": 6.0, "cubic_forces_at_classical_thermal_displacements_percent_of_harmonic": 25, "four_phonon_percent_of_heat_carrying_phonons_scattering": 11, "tunnelling_percent_of_conductivity": 31}, "ground_state": {"method": "r²SCAN", "program": "dft", "energy_above_hull_meV_per_atom": 10, "magnetic_order": "none"}, "notes_on_the_results": {"notes": ["The conductivity would be 9% higher without four-phonon scattering, and unchanged in the relaxation-time approximation.", "Our own correction for the longest sound waves, which phono3py's mesh samples poorly, gives 15% of the conductivity.", "The grains' walls are taken to scatter every phonon. The conductivity in grains includes 0.29 W/(m K) of tunnelling, which was calculated again with the walls' scattering added to the modes' widths. The values by axis within one grain include tunnelling.", "Tunnelling isn't calculated again for the mean values without four-phonon scattering and with one isotope of each element, but is held at 0.29 W/(m K).", "By the fitted force constants, the lowest optical mode at Γ is 51 cm⁻¹, moving the atoms mostly perpendicular to c, with 78% of its kinetic energy on La and 16% on S (11% on S2); and the lowest mode of the waves that double the cell, at M, is 42 cm⁻¹, moving the atoms mostly perpendicular to c, with 55% of its kinetic energy on La, 22% on Cd and 22% on S (13% on S2). A mode can be low because its atoms are heavy, so these shares needn't show which atom is held most loosely.", "At 600 K its phonons are strongly damped. Heat then also shifts their frequencies, which is left out, and can change the value by a third or more.", "A separate calculation of its harmonic spectrum, by frozen waves, found no imaginary mode at its own wavevectors."]}, "run_times": {"this_property": ["Drawing of randomly displaced supercells: 2 s on 4 vCPUs (Intel Xeon).", "r²SCAN single point, 62 runs: from 9 s (72 atoms, 4 k-points) to 61 s (120 atoms, 9 k-points) on 16 vCPUs (AMD EPYC), summing to 27 min.", "r²SCAN DFPT permittivity and Born charges with their ground state (24 atoms, 45 k-points, further k-points of its own for the field's response): 27 s on 16 vCPUs (AMD EPYC).", "phono3py and FourPhonon, phonon Boltzmann transport with three-phonon scattering and randomly sampled four-phonon processes, after a fit of force constants to given forces (24 atoms, 225 three-phonon q-points): 2.7 min on 16 vCPUs (AMD EPYC).", "Together these used 8.0 vCPU-hours."]}}